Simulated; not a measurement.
{"molecule": "PdH2", "what": "The cross section and rate for the ionisation of palladium dihydride by electrons, with its polarisability, in the gas", "formula": "H2Pd", "about": "Each species is calculated as one molecule in vacuum, in its lowest form found. Molecules are chosen to fill series, and some have never been made.", "series": ["The ions of MH2, in the gas", "The ions of PdHX, in the gas", "The ions of PdX2, in the gas", "The ions of PdCp₂₋ₙHₙ, in the gas", "The ions of Pd(allyl)₂₋ₙHₙ, in the gas", "The ions of PdH₂₋ₙ(acac)ₙ, in the gas", "The ions of PdH₂₋ₙ(hfac)ₙ, in the gas"], "method": {"structure": "The lowest form found of the neutral, a triplet, from starts that the learned potential OrbMol-v2 proposed. It was relaxed in ωB97X-D3(BJ), in PySCF.", "cross_section": "The binary-encounter-Bethe (BEB) model of Kim and Rudd (Phys. Rev. A 50, 3954), a formula with no fitted constant, on the binding and kinetic energies of Hartree–Fock orbitals from PySCF 2.15.1. Those are in def2-TZVP. The level with the largest share (88%) of the orbital that ωB97X-D3(BJ)'s ion lacks is moved to ωB97M-V's vertical ionisation energy, as is any that lies above that, and the others keep Hartree–Fock's energies, which are often too deep. The rates depend strongly on those levels, so they're rougher than the peak. It's the total over all the ions that a collision gives, but leaves out excitation followed by autoionisation. Orbitals of like energies are listed together. Atoms beyond Ne have that basis uncontracted, and SBKJC core potentials, after Huo and Kim (Chem. Phys. Lett. 319, 576). Ionisation from those cores is left out.", "on_G₀W₀'s_levels": "The same sum, on ωB97X-D3(BJ)'s orbitals in that basis, with their binding energies from PySCF's G₀W₀ (density-fitted, by analytic continuation), and with no level moved. Each estimates a band of the photoelectron spectrum, without spin–orbit coupling, though beyond about 20 eV a real band often breaks up into satellites. Levels that DFT puts deeper than 40 eV only keep DFT's energies, and are marked so. A level's make-up is Löwdin's, in the free atoms' orbitals. Each spin has levels of its own, which only roughly stand for the ion's multiplets.", "dipole_and_polarisability": "ωB97M-V without its VV10 term, in PySCF, with all electrons in x2c-TZVPPall and diffuse functions. The polarisability is the electronic part alone, from the dipole in small static fields."}, "checks_against_measurements": ["On 1 measured peak cross section of a transition metal's compound, BEB on Hartree–Fock's levels is off by 0.30 Å² (2.0%), but that is too few to judge. BEB on G₀W₀'s levels is off by 9.7%.", "The rates, and the cross sections away from the peak, aren't checked.", "On 23 measured first photoelectron bands of transition metals' compounds (mostly closed shells), G₀W₀ is off by a mean of 0.25 eV (2.6%) and at most 0.7 eV, which passes the limit of 5% that was set beforehand. Their deeper levels aren't checked.", "On 16 measured polarisabilities (of hydrides, halides, three metallocenes and OsO4), ωB97M-V is off by a mean of 0.31 Å³ (3.6%), which passes the limit of 6% that was set beforehand, as do its trends. It had no case like this one, so this counts as unchecked."], "doubts": ["Some of these results are doubtful; see the notes after them."], "vertical_ionisation_energy_eV": {"ωB97M-V": 9.24, "PBE0-D3(BJ)": 9.25, "r²SCAN-D4": 9.22, "B2GP-PLYP-D3(BJ)": 9.42, "CCSD(T)": 8.97}, "Hartree–Fock_orbitals_[binding_eV,kinetic_eV,electrons]": [[9.8, 25.8, 1, "moved to the ionisation energy"], [11.0, 30.6, 1], [11.7, 43.0, 1], [12.0, 45.3, 1], [13.3, 85.3, 1], [13.9, 71.2, 1], [14.1, 85.4, 1], [14.4, 84.7, 2], [14.8, 85.2, 1], [15.9, 74.9, 1], [16.8, 65.6, 1], [69.1, 70.7, 3], [72.1, 70.7, 3], [108.8, 44.9, 1], [111.3, 44.8, 1]], "BEB_cross_section_Å²": {"10 eV": 0.069, "12 eV": 0.324, "15 eV": 1.03, "20 eV": 2.42, "30 eV": 4.22, "50 eV": 5.6, "70 eV": 5.9, "100 eV": 5.83, "200 eV": 4.83, "500 eV": 2.98, "1000 eV": 1.84}, "its_peak": {"eV": 78, "Å²": 5.92}, "BEB_rate_coefficient_for_Maxwellian_electrons_m³_per_s": {"kT = 2 eV": {"value": 1.8e-16, "with_the_methods'_highest_and_lowest_ionisation_energies": [1.7e-16, 2e-16]}, "kT = 3 eV": {"value": 1.4e-15, "with_the_methods'_highest_and_lowest_ionisation_energies": [1.4e-15, 1.5e-15]}, "kT = 5 eV": {"value": 8.8e-15, "with_the_methods'_highest_and_lowest_ionisation_energies": [8.5e-15, 9.1e-15]}, "kT = 10 eV": {"value": 4.3e-14, "with_the_methods'_highest_and_lowest_ionisation_energies": [4.3e-14, 4.4e-14]}}, "on_G₀W₀'s_levels": {"G₀W₀_levels_[binding_eV,kinetic_eV,electrons,make-up]": [[9.1, 37.7, 1, "68% H 1s, 28% Pd 4d"], [10.0, 43.3, 1, "39% Pd 4d, 32% H 1s"], [10.4, 81.8, 2, "98% Pd 4d"], [11.2, 82.5, 3, "100% Pd 4d"], [11.6, 82.3, 1, "100% Pd 4d"], [11.7, 54.7, 1, "64% Pd 4d, 35% H 1s"], [12.5, 43.7, 1, "49% Pd 4d, 41% H 1s"], [13.2, 60.4, 1, "71% Pd 4d, 28% H 1s"], [14.2, 48.3, 1, "57% Pd 4d, 38% H 1s"], [60.8, 70.9, 5, "100% Pd 4p", "DFT's"], [62.2, 71.1, 1, "99% Pd 4p", "DFT's"], [96.3, 45.4, 2, "99% Pd 4s", "DFT's"]], "BEB_cross_section_Å²": {"10 eV": 0.0698, "12 eV": 0.52, "15 eV": 1.64, "20 eV": 3.31, "30 eV": 5.34, "50 eV": 6.87, "70 eV": 7.21, "100 eV": 7.1, "200 eV": 5.85, "500 eV": 3.58, "1000 eV": 2.21}, "its_peak": {"eV": 77, "Å²": 7.22}, "BEB_rate_coefficient_for_Maxwellian_electrons_m³_per_s": {"kT = 2 eV": 2.8e-16, "kT = 3 eV": 2.1e-15, "kT = 5 eV": 1.2e-14, "kT = 10 eV": 5.6e-14}, "agreement": "Its first level, at 9.09 eV, is 1% below ωB97M-V's vertical ionisation energy without its spin–orbit shift. Its peak is 22% above that on Hartree–Fock's levels, and its rate at kT = 3 eV is 46% above theirs."}, "in_ωB97M-V": {"dipole_moment_D": 1.27, "mean_polarisability_Å³": 5.67}, "atoms_in_ωB97X-D3(BJ)_Å": "Pd 0.000 0.000 0.000; H -0.441 -1.549 0.015; H 1.217 0.829 0.653", "notes_on_the_results": {"doubts": ["One start of PdH2 rearranged or fell apart, and ended 1.8 eV lower in the search's def2-SVP. The values are for the intact form.", "In the reference determinant of CCSD(T), PdH2⁺ at the neutral's structure is a mixture of spins (⟨S²⟩ is 0.93, against 0.75 for a pure doublet), which makes CCSD(T) and B2GP-PLYP-D3(BJ) less sure."]}, "run_times": ["ωB97X-D3(BJ) relaxations of a neutral species, with its vibrations, and its single points in four functionals and with spin–orbit coupling, and its ions at that structure, its Hartree–Fock orbitals and its dipole in small fields, in PySCF (3 atoms): 228 s on 4 vCPUs (AMD EPYC).", "ωB97X-D3(BJ) single points of a neutral and its cation, with the neutral's Hartree–Fock orbitals and G0W0 levels, in PySCF (3 atoms): 12 s on 4 vCPUs (AMD EPYC)."]}